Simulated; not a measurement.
{"formula": "In", "space_group": "Cmce", "property": "electric field gradients and quadrupole couplings", "method": {"name": "r²SCAN", "program": "dft", "known_error": "In our tests on 74 crystals, 83 quadrupole couplings of various elements lay typically 10% from the measured ones, and within 25% four times in five, though small ones can be far off."}, "notes": ["The gradients are for atoms at rest. Vzz is the tensor's principal value of largest size. A coupling is the size of eQVzz/h, for the isotope's tabulated quadrupole moment Q (Stone, IAEA, INDC(NDS)-0833, 2021).", "Spin–orbit coupling is left out, which can move the gradients at and beside In. In our tests it moved some heavy elements' by next to nothing, and Bi's in Bi₂Se₃ by over half."], "structure": {"cell": {"a": 5.137, "b": 8.716, "c": 5.159}, "sites": [["In", "8f", 0, 0.1563, 0.0846]], "relaxed_in": "r²SCAN", "starting_structure": "a calculated one from the Open Quantum Materials Database"}, "values": {"sites": {"In": {"Vzz_1e21_V_per_m2": -6.74, "asymmetry": 0.13, "Vzz_axis": "towards a neighbouring In", "isotope": "115In", "quadrupole_coupling_size_MHz": 126, "highest_NQR_line_MHz": 20.9}}}, "measured": ["Measured on In (I4/mmm): quadrupole coupling 45.24 MHz (for In, for ¹¹⁵In, at 4.2 K, by nuclear quadrupole resonance, on a polycrystal)."], "ground_state": {"method": "r²SCAN", "program": "dft", "energy_above_hull_meV_per_atom": 0, "magnetic_order": "none"}, "notes_on_the_results": {"notes": ["Among the atoms of In, Vzz lies along 2 different directions.", "By Löwdin's projections, In's p orbital along the axis of Vzz holds 0.69 electrons, and the two across it 0.59 each on average. These counts move charge from anions to cations, so they compare only between sites with like neighbours, and to about 0.03 electron. In our tests an imbalance of under 0.2 electron followed the gradient poorly."]}, "run_times": {"this_property": ["r²SCAN single point with electric field gradients, 2 runs (4 atoms): 14 s (3,456 k-points) and 28 s (8,624 k-points) on 16 vCPUs (Intel Xeon).", "r²SCAN single point (4 atoms, 1,792 k-points): 24 s on 4 vCPUs (Intel Xeon).", "Together these used 13 vCPU-minutes."]}}